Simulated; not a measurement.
{"formula": "SnCl2", "space_group": "Pnma", "property": "the band gap in LAK, TASK, mTASK or HLE17, semilocal stand-ins for a hybrid", "method": {"name": "a meta-GGA made for gaps, starting from the crystal as relaxed in r²SCAN+rVV10", "program": "VASP 6.6.1", "settings": {"functional": "LAK"}, "run_in": "LAK", "in_general": "Each meta-GGA is self-consistent on the ground state's structure and magnetic order, without spin–orbit coupling. In our tests against measured gaps, mean errors for s–p semiconductors and wide-gap insulators were: TASK +0.1 and −0.5 eV, mTASK +0.4 and +0.5, LAK −0.2 and −2.4, HLE17 −0.3 and −1.7, and r²SCAN −0.6 and −2.5. All were low for oxides with empty d shells, and TASK averaged −0.7 in oxides and fluorides. VASP gives the levels, and our own scripts find the band edges. Any check in GPAW calls Libxc through a wrapper of our own for LAK and HLE17, and makes some of its PAW files afresh."}, "structure": {"cell": {"a": 7.828, "b": 4.315, "c": 9.305}, "sites": [["Sn", "4c", 0.2306, 0.25, 0.0708], ["Cl", "4c", 0.0226, 0.25, 0.848], ["Cl", "4c", 0.143, 0.25, 0.4222]], "relaxed_in": "r²SCAN+rVV10", "starting_structure": "a measured one from the Crystallography Open Database"}, "values": {"band_gap_in_LAK_in_eV": 3.62, "excess_of_the_least_direct_gap_over_the_band_gap_in_LAK_in_eV": 0.24}, "notes_on_the_results": {"notes": ["Band gap in LAK, by VASP, on the structure that r²SCAN+rVV10 gave: 3.62 eV, indirect, from a point near k = (0, 0.33, 0) to a point near k = (0.41, 0, 0.39). The least direct gap is 3.85 eV, at a point near k = (0.43, 0, 0.25). Here k is in the reciprocal axes of the conventional cell.", "Band gap in r²SCAN+rVV10 itself, by our DFT code in the ground state: 3.37 eV, indirect, from a point near k = (0, 0.33, 0) to the zone-boundary point k = (0.5, 0, 0.5)."]}, "run_times": {"this_calculation": ["VASP, LAK ground state and band-edge search (12 atoms, 36 k-points): 4.3 min on 16 vCPUs (AMD EPYC)."]}}